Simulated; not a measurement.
{"material": "amorphous Si₅₇H₃₅C₈ at 2.213 g/cm³", "family": "covalent amorphous films", "design": {"base": "Si", "second": "H", "second_percent": 35, "third": "C", "third_percent": 8, "fourth": null, "fourth_percent": 0, "packing": 102}, "nominal_atomic_percent": {"C": 8.0, "H": 35.0, "Si": 57.0}, "method": "One cell of this glass, which learned potentials quenched from the melt and DFT then relaxed. One cell's values scatter about the glass's. Springs hindered gas molecules from forming while it was hot, and where there is Si they also hinder any O from bonding to C or H. The density is an input. So fast a quench leaves far more dangling bonds than a real film has, and the composition may really crystallise or unmix. VASP then calculated the cells in r²SCAN+rVV10 at one k-point, without spin. A learned potential proposes how the ions follow a strain or a field, and directions in which it slides are pinned. That can leave one cell's modulus a fifth too high. The moduli are Voigt's averages, an upper bound. Neighbours are counted within 0.4 Å of the sum of their covalent radii but not across four-membered rings, and their means are over the atoms other than hydrogen. The mean bond length averages each kind of bond's median, and leaves out bonds to hydrogen. The formation energy is from the elements' crystals and molecules, with no correction. The electrons' responses are plain r²SCAN's. The spectrum is of independent electrons on a finer mesh, with the empty bands raised by HSE06's shift. The index is at 633 nm, from ε∞ in a finite field, with that spectrum's dispersion.", "check_against_measurements": {"summary": "Against measurements on deposited films, at their measured densities, this method's mean error, and its root-mean-square error in a change, were: Young's modulus 15% high and 31% (9 cases, and 4 with no value); index 31% high and 76% (10 cases, and 7 with no value); dielectric constant κ 4% low and 23% (13 cases, and 1 with no value). Over amorphous materials of all sorts, they were 1% high and 2% for 50 bond lengths, and 1% high and 13% for 53 coordination numbers. The index did no better than predicting no change. No formation energy or thermal conductivity was compared.", "properties": {"Young's modulus": {"bar": "missed, with an error in a change of 31%, against a bar of 22% and 143% for predicting no change", "least_change_taken_as_resolved": "37%"}, "dielectric constant κ": {"bar": "missed, with an error in a change of 23%, against a bar of 15% and 40% for predicting no change", "least_change_taken_as_resolved": "27%"}, "mean bond length": {"bar": "missed, with an error in a change of 2.7% among films, against a bar of 2% and 22% for predicting no change", "least_change_taken_as_resolved": "4%"}, "mean coordination number": {"bar": "missed, with an error in a change of 13% (15% among films), against a bar of 10% and 69% for predicting no change", "least_change_taken_as_resolved": "17%"}}, "failed": {"refractive index": "an error in a change of 76%, against a bar of 3.5% and 18% for predicting no change"}}, "caution": "Some of these results are doubtful; see the notes after them.", "atoms_in_the_cell": {"C": 11, "H": 46, "Si": 75}, "density_g_per_cm3": 2.213, "youngs_modulus_gpa": 98.359, "mean_coordination": 4.012, "mean_bond_length_angstrom": 2.28, "formation_energy_ev_per_atom": 0.147, "pressure_gpa": 5.273, "bulk_modulus_gpa": 73.958, "shear_modulus_gpa": 38.471, "hse06_gap_between_levels_at_gamma_ev": 0.296, "failures": ["It gave no response to a field. Its ε∞ was very uneven or far too large, as a level in the gap can make it, and is left out."], "structure_from_the_learned_potential": {"cubic_cell_side_angstrom": 11.969, "positions_angstrom": {"C": [[9.147, 10.805, 0.872], [7.844, 7.648, 3.719], [0.372, 10.956, 5.797], [3.629, 8.934, 3.033], [11.221, 7.673, 5.425], [8.66, 8.174, 2.555], [2.828, 8.332, 6.03], [9.89, 10.631, 3.82], [3.77, 11.39, 6.321], [2.172, 0.482, 3.851], [2.841, 0.569, 6.667]], "H": [[4.222, 6.454, 4.646], [8.231, 7.797, 1.626], [4.816, 11.625, 6.507], [6.053, 9.668, 5.245], [2.638, 11.464, 3.778], [1.8, 10.636, 8.312], [3.456, 8.945, 1.961], [10.668, 9.33, 7.476], [6.835, 8.061, 3.714], [6.783, 11.366, 6.813], [1.783, 9.88, 0.836], [3.945, 4.186, 5.469], [5.3, 11.588, 3.619], [2.72, 9.231, 3.545], [3.905, 7.929, 3.337], [5.92, 8.554, 1.819], [7.384, 11.655, 4.678], [0.529, 9.486, 2.829], [7.742, 6.562, 3.671], [2.538, 0.539, 7.715], [10.146, 9.82, 4.496], [3.324, 1.538, 6.513], [3.674, 8.624, 5.418], [9.5, 11.457, 4.409], [8.294, 7.881, 4.685], [0.151, 1.963, 0.273], [2.108, 9.143, 6.035], [4.434, 9.619, 3.289], [10.819, 10.973, 3.372], [3.723, 11.08, 5.279], [11.271, 11.141, 5.806], [11.23, 7.882, 10.541], [9.682, 7.78, 2.591], [0.631, 10.498, 6.75], [3.602, 11.446, 1.907], [0.114, 8.331, 5.44], [0.567, 10.243, 4.997], [10.397, 8.192, 5.916], [2.365, 7.457, 5.575], [10.935, 7.481, 4.395], [8.434, 10.039, 5.627], [3.533, 10.517, 6.917], [6.152, 7.205, 5.746], [0.446, 3.812, 3.63], [7.313, 10.467, 2.805], [1.18, 7.731, 3.757]], "Si": [[2.898, 5.147, 2.781], [7.901, 6.509, 7.687], [7.831, 3.922, 2.838], [7.044, 3.115, 9.112], [4.485, 11.341, 0.721], [3.472, 1.796, 3.762], [10.107, 2.284, 4.616], [10.799, 7.836, 0.006], [5.646, 4.954, 0.204], [5.827, 9.439, 0.634], [5.891, 1.317, 0.524], [6.588, 6.62, 10.948], [10.056, 10.203, 8.507], [6.795, 11.956, 10.684], [8.68, 4.365, 0.685], [11.004, 1.696, 7.934], [5.266, 6.017, 5.608], [10.916, 1.664, 2.505], [0.003, 2.333, 5.985], [3.542, 2.945, 9.36], [2.754, 3.82, 4.64], [6.296, 5.405, 8.925], [8.987, 3.406, 7.726], [1.088, 4.351, 6.142], [6.35, 0.568, 4.073], [9.31, 5.266, 6.366], [2.342, 4.398, 8.091], [0.924, 6.98, 0.576], [7.828, 10.16, 11.647], [1.155, 6.617, 2.804], [2.375, 3.953, 0.857], [1.008, 0.548, 2.412], [9.568, 4.493, 4.229], [10.831, 3.722, 1.241], [7.428, 1.614, 2.264], [5.098, 4.548, 2.421], [3.66, 4.712, 11.044], [10.769, 10.128, 0.287], [0.636, 10.372, 1.646], [8.383, 1.755, 6.13], [0.429, 4.803, 11.872], [1.667, 10.066, 9.681], [4.212, 2.493, 1.695], [8.705, 10.041, 2.524], [11.925, 1.092, 9.949], [10.489, 3.521, 9.524], [9.49, 6.849, 9.364], [1.705, 7.818, 9.267], [2.831, 6.97, 11.094], [3.392, 7.908, 7.744], [9.317, 0.7, 1.149], [4.977, 9.232, 8.8], [3.351, 11.38, 10.637], [10.004, 1.842, 11.102], [11.705, 6.739, 8.653], [8.895, 6.414, 11.548], [6.985, 3.223, 11.475], [8.399, 1.149, 9.607], [2.21, 1.392, 10.43], [11.544, 4.925, 3.127], [5.135, 11.583, 9.156], [6.156, 4.187, 4.47], [4.873, 8.213, 10.907], [9.235, 0.237, 7.668], [7.03, 8.627, 8.006], [4.288, 5.767, 7.728], [1.367, 0.541, 5.536], [8.54, 8.996, 9.709], [7.098, 10.038, 6.231], [6.049, 2.165, 5.741], [5.311, 1.852, 8.152], [1.623, 1.808, 0.622], [11.533, 10.813, 10.178], [11.478, 6.119, 6.442], [0.479, 4.754, 9.548]]}}, "structure_relaxed_by_dft": {"cubic_cell_side_angstrom": 11.969, "positions_angstrom": {"C": [[9.173, 10.786, 0.89], [7.829, 7.6, 3.673], [0.326, 10.933, 5.854], [3.658, 8.932, 3.005], [11.201, 7.718, 5.359], [8.675, 8.087, 2.502], [2.854, 8.294, 6.011], [9.948, 10.524, 3.826], [3.709, 11.339, 6.401], [2.167, 0.505, 3.966], [2.765, 0.494, 6.808]], "H": [[4.295, 6.502, 4.622], [8.218, 7.745, 1.568], [4.762, 11.604, 6.519], [6.069, 9.638, 5.252], [2.612, 11.476, 3.844], [1.808, 10.643, 8.353], [3.492, 8.91, 1.927], [10.605, 9.383, 7.457], [6.849, 8.085, 3.683], [6.808, 11.358, 6.79], [1.852, 10.055, 0.816], [3.918, 4.352, 5.34], [5.522, 11.456, 3.554], [2.738, 9.238, 3.496], [3.939, 7.933, 3.337], [5.972, 8.553, 1.828], [7.641, 11.633, 4.712], [0.633, 9.58, 2.804], [7.657, 6.52, 3.619], [2.43, 0.404, 7.846], [10.161, 9.719, 4.526], [3.239, 1.482, 6.723], [3.683, 8.616, 5.385], [9.579, 11.386, 4.385], [8.305, 7.8, 4.638], [11.338, 2.577, 0.179], [2.102, 9.083, 6.034], [4.458, 9.631, 3.25], [10.898, 10.821, 3.383], [3.604, 11.021, 5.362], [11.222, 11.118, 5.88], [11.25, 7.989, 10.432], [9.676, 7.633, 2.526], [0.597, 10.432, 6.786], [3.648, 11.44, 1.93], [0.083, 8.394, 5.351], [0.519, 10.257, 5.019], [10.389, 8.208, 5.91], [2.413, 7.4, 5.56], [10.864, 7.54, 4.338], [8.454, 9.976, 5.617], [3.527, 10.461, 7.015], [6.289, 7.026, 5.735], [0.462, 3.901, 3.717], [7.368, 10.372, 2.836], [1.196, 7.834, 3.746]], "Si": [[2.758, 5.178, 2.68], [7.908, 6.505, 7.646], [7.863, 3.862, 2.776], [6.996, 3.03, 9.07], [4.512, 11.315, 0.731], [3.567, 1.77, 4.067], [10.065, 2.34, 4.712], [10.84, 7.875, 11.866], [5.58, 4.927, 0.21], [5.864, 9.407, 0.623], [5.973, 1.274, 0.609], [6.628, 6.55, 10.949], [10.035, 10.276, 8.495], [6.815, 0.016, 10.665], [8.717, 4.218, 0.584], [11.067, 1.784, 8.012], [5.299, 5.921, 5.55], [10.887, 1.65, 2.643], [0.009, 2.363, 6.018], [3.481, 2.918, 9.382], [2.708, 3.893, 4.562], [6.356, 5.351, 8.892], [9.009, 3.453, 7.692], [1.106, 4.376, 6.118], [6.564, 0.433, 4.055], [9.315, 5.292, 6.292], [2.343, 4.426, 8.091], [0.971, 7.145, 0.543], [7.852, 10.194, 11.639], [1.113, 6.73, 2.785], [2.012, 4.124, 0.764], [1.021, 0.675, 2.484], [9.571, 4.538, 4.153], [10.91, 3.671, 1.279], [7.56, 1.549, 2.281], [4.927, 4.5, 2.354], [3.567, 4.664, 11.081], [10.813, 10.145, 0.295], [0.692, 10.501, 1.639], [8.258, 1.81, 6.162], [0.178, 5.082, 11.759], [1.683, 10.036, 9.709], [4.214, 2.289, 1.864], [8.761, 9.961, 2.522], [11.94, 1.079, 10.011], [10.426, 3.635, 9.543], [9.501, 6.884, 9.318], [1.728, 7.803, 9.231], [2.846, 6.941, 11.066], [3.444, 7.885, 7.73], [9.394, 0.676, 1.196], [5.011, 9.216, 8.827], [3.332, 11.407, 10.665], [10.083, 1.891, 11.202], [11.703, 6.809, 8.551], [8.974, 6.319, 11.499], [6.86, 3.188, 11.43], [8.484, 1.181, 9.679], [2.168, 1.437, 10.616], [11.581, 4.98, 3.118], [5.112, 11.595, 9.17], [6.116, 4.087, 4.335], [4.907, 8.153, 10.914], [9.28, 0.363, 7.69], [7.053, 8.618, 8.011], [4.337, 5.724, 7.696], [1.328, 0.514, 5.628], [8.558, 9.033, 9.714], [7.119, 10.02, 6.232], [5.674, 2.014, 5.478], [5.233, 1.834, 8.081], [2.166, 1.888, 0.898], [11.55, 10.803, 10.171], [11.491, 6.152, 6.35], [0.462, 4.834, 9.477]]}}, "notes_on_the_results": {"known_limit": "A later test found that the cells of amorphous Si₅₇H₃₅C₈ at 2.213 g/cm³ (a packing of 102) have partly unmixed. On average, Si is 91% of the atoms in a cell's richer half and 34% in the other, where a random mix would give about 64% and 50%. The means over the cells may therefore depend on their size, and needn't be a uniform film's. "}, "run_times": ["melt and quenches on learned NEPs in LAMMPS, and an anneal on PET-MAD-S 1.6, 6 runs (131 to 132 atoms): 5,838 to 6,017 s each on 4 vCPUs (AMD EPYC).", "r²SCAN+rVV10 relaxation in VASP, 6 runs (131 to 132 atoms): 565 to 2,003 s each on 16 vCPUs (AMD EPYC).", "r²SCAN response to a field in VASP, with no result: 111 s on 16 vCPUs (AMD EPYC).", "r²SCAN+rVV10 elastic constants in VASP, 6 runs (131 to 132 atoms): 664 to 1,600 s each on 16 vCPUs (AMD EPYC, Intel Xeon).", "HSE06 levels in VASP, 4 runs (131 to 132 atoms): 90 to 124 s each on 16 vCPUs (AMD EPYC, Intel Xeon).", "r²SCAN optical spectrum in VASP, 4 runs (131 to 132 atoms): 415 to 835 s each on 16 vCPUs (AMD EPYC, Intel Xeon).", "r²SCAN response to a field in VASP, 3 runs (131 to 132 atoms): 1,299 to 3,548 s each on 16 vCPUs (AMD EPYC).", "r²SCAN+rVV10 force constants in VASP, 3 runs (131 to 132 atoms): 480 to 1,042 s each on 16 vCPUs (AMD EPYC, Intel Xeon)."]}